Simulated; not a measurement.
{"material": "amorphous Sm₀.₉Ta₀.₁O₁.₆ on GaN", "family": "amorphous insulators on GaN and silicon carbide", "design": {"channel": "GaN", "host": "Sm", "guest": "Ta", "share": 0.1, "nitrogen": 0}, "what": "one cell of amorphous Sm₀.₉Ta₀.₁O₁.₆", "formula": "Sm34Ta4O61", "method": "Quenched from the melt with the learned potential PET-MAD, which also gave the vibrations, and relaxed with its cell in r²SCAN (our DFT code). The gap with vibrations is from one snapshot, so its difference from the gap at rest is noisy. A gap is at Γ. It passes over one filled level for every 20 anions, and up to as many empty ones that are spread over fewer than ten atoms. The optical permittivity is from r²SCAN in VASP.", "check_against_measurements": {"summary": "Barriers for holes were compared with 18 photoemission values from three groups, mostly of simple oxides on GaN. A change of insulator within one group's values was 0.63 eV off, against 1.03 eV for predicting no change, but among the metal oxides alone it was hardly better than predicting no change. Barriers for electrons failed the same check (1.6 eV off, no better than no change), and oxynitrides, the interface's own dipole and the other properties are unchecked.", "properties": {"barrier for holes": {"bar": "missed, with an error in a change of 0.63 eV, where 0.5 was allowed and predicting no change gives 1.03", "least_change_taken_as_resolved": "0.65 eV"}}, "failed": {"barrier for electrons": "an error in a change of 1.63 eV, against a bar of 0.50 and 1.60 for predicting no change"}}, "known_limit": "Against 12 measured cases on GaN and SiC, ten of this method's conduction edges were within about 0.8 eV, as often high as low. MgO's was about 3 eV too low, and that of an oxide of Al and Ti 1.5 eV too high. So a change in the barrier for electrons between insulators was no better than predicting none. Where our DFT code holds a lanthanide's 4f shell in the core, it uses pslibrary's PAW files with an added f projector. That projector was set by agreement with VASP, so a repeat in VASP isn't wholly independent.", "caveats": ["The learned potential treated Sm as Y. DFT has Sm with its 4f shell in the core, so the edges leave out any 4f levels.", "By our own rule, a cell is partly crystallised if its cations' strongest Bragg peak is over half a perfect crystal's. Glassy ones have 0.15 to 0.4 of it, and some lie between.", "The hybrid's gaps of these glasses can miss those of real films by about 2 eV either way. Silica's is 9.9 eV against a measured 8.9 (Afanas'ev and Stesmans, 2000), and MgO's barriers on GaN are 2.3 eV for holes and 0.1 for electrons, against a measured 1.2 and 2.8 (Supardan and colleagues, 2019)."], "quench_ps": 13.8, "partly_crystallised": false, "density_g_cm3": 7.22, "optical_permittivity_zz": 3.959, "gap_ev": {"r2scan": 3.877, "hse06": 4.83, "dielectric_dependent_pbe0": 5.59, "dielectric_dependent_pbe0_with_vibrations": 5.524}, "cations": {"Sm": {"anions_around": 6.324, "median_bond_angstrom": 2.36}, "Ta": {"anions_around": 5.75, "median_bond_angstrom": 1.979}}, "largest_force_left_ev_angstrom": 0.048, "structure_from_learned_potential": {"lattice_angstrom": [[11.386, 0.0, 0.0], [0.0, 11.386, 0.0], [0.0, 0.0, 11.386]], "sites_fractional": [["O", 0.497, 0.8711, 0.3008], ["Sm", 0.9482, 0.3814, 0.3906], ["Sm", 0.3737, 0.9562, 0.9674], ["O", 0.9358, 0.5791, 0.3003], ["O", 0.2935, 0.8984, 0.5708], ["O", 0.659, 0.0707, 0.8992], ["O", 0.7236, 0.5561, 0.8554], ["Sm", 0.8854, 0.1338, 0.1796], ["O", 0.2523, 0.1778, 0.6636], ["O", 0.762, 0.407, 0.4326], ["Sm", 0.1661, 0.9705, 0.3025], ["O", 0.4159, 0.5994, 0.1884], ["O", 0.4355, 0.3723, 0.8726], ["O", 0.2442, 0.8913, 0.1245], ["O", 0.7137, 0.7809, 0.3334], ["Sm", 0.0754, 0.939, 0.0187], ["O", 0.8713, 0.8861, 0.5273], ["O", 0.2356, 0.6572, 0.6722], ["Sm", 0.5867, 0.6046, 0.5618], ["O", 0.0008, 0.105, 0.7054], ["O", 0.5232, 0.85, 0.0058], ["Sm", 0.8635, 0.7165, 0.4225], ["O", 0.1648, 0.6087, 0.1735], ["O", 0.6193, 0.3606, 0.0156], ["Sm", 0.4489, 0.4345, 0.0662], ["O", 0.0704, 0.7986, 0.3406], ["O", 0.6728, 0.5038, 0.2143], ["O", 0.8053, 0.2216, 0.024], ["Sm", 0.8578, 0.8009, 0.7012], ["Ta", 0.9244, 0.0558, 0.5329], ["Sm", 0.1356, 0.7875, 0.5368], ["Sm", 0.6271, 0.394, 0.8235], ["O", 0.5478, 0.0029, 0.5048], ["O", 0.6956, 0.0304, 0.1747], ["O", 0.3222, 0.3727, 0.4812], ["O", 0.4034, 0.002, 0.7782], ["O", 0.9408, 0.6425, 0.7792], ["Sm", 0.7158, 0.2664, 0.5757], ["O", 0.582, 0.829, 0.7297], ["O", 0.0079, 0.411, 0.6111], ["O", 0.3268, 0.0398, 0.3866], ["Sm", 0.8404, 0.1375, 0.8564], ["Sm", 0.3032, 0.6983, 0.0636], ["O", 0.1276, 0.4578, 0.3643], ["Ta", 0.0978, 0.6244, 0.3217], ["Sm", 0.1183, 0.7024, 0.8259], ["Sm", 0.5923, 0.6812, 0.2199], ["O", 0.4774, 0.3459, 0.2405], ["Sm", 0.0882, 0.2869, 0.7385], ["Sm", 0.1041, 0.4536, 0.0564], ["O", 0.7743, 0.0704, 0.6422], ["Sm", 0.1769, 0.0099, 0.7083], ["O", 0.4495, 0.6002, 0.9631], ["O", 0.5733, 0.2587, 0.4452], ["Sm", 0.7131, 0.9126, 0.0212], ["Sm", 0.7971, 0.3982, 0.1056], ["O", 0.7772, 0.8187, 0.8666], ["O", 0.1155, 0.2936, 0.936], ["O", 0.8649, 0.045, 0.3646], ["O", 0.8975, 0.0077, 0.011], ["Sm", 0.3972, 0.208, 0.5111], ["Sm", 0.5941, 0.7019, 0.8824], ["O", 0.0882, 0.0813, 0.1698], ["Sm", 0.595, 0.0155, 0.7175], ["O", 0.4871, 0.614, 0.725], ["Sm", 0.8495, 0.5026, 0.6885], ["O", 0.5302, 0.519, 0.3987], ["Sm", 0.3387, 0.4718, 0.3189], ["Sm", 0.3794, 0.2033, 0.8068], ["Ta", 0.6207, 0.3827, 0.3301], ["Sm", 0.6882, 0.9648, 0.3525], ["Sm", 0.3934, 0.7926, 0.7021], ["Sm", 0.2178, 0.1954, 0.0624], ["O", 0.0815, 0.0048, 0.4964], ["O", 0.9284, 0.4951, 0.0135], ["O", 0.0583, 0.849, 0.7073], ["O", 0.661, 0.4426, 0.6405], ["Sm", 0.8637, 0.6628, 0.9653], ["O", 0.9035, 0.2183, 0.5011], ["O", 0.2059, 0.5688, 0.942], ["Sm", 0.1799, 0.4974, 0.5598], ["O", 0.0258, 0.6358, 0.5076], ["O", 0.7754, 0.6591, 0.5858], ["O", 0.2876, 0.7991, 0.8784], ["O", 0.8034, 0.3074, 0.7665], ["Sm", 0.3414, 0.5256, 0.8094], ["O", 0.4062, 0.1503, 0.0113], ["O", 0.2672, 0.368, 0.1323], ["O", 0.03, 0.7622, 0.9858], ["O", 0.2308, 0.4046, 0.72], ["Ta", 0.4295, 0.9074, 0.4437], ["O", 0.4682, 0.7616, 0.5155], ["O", 0.7103, 0.7191, 0.0713], ["Sm", 0.6092, 0.1814, 0.0773], ["O", 0.191, 0.0508, 0.9088], ["O", 0.527, 0.2083, 0.6837], ["O", 0.7058, 0.2662, 0.2337], ["O", 0.9509, 0.3166, 0.2111], ["O", 0.2418, 0.6442, 0.416]]}, "structure_after_r2scan": {"lattice_angstrom": [[11.556, -0.072, 0.259], [-0.072, 11.786, -0.263], [0.259, -0.263, 11.516]], "sites_fractional": [["O", 0.5135, 0.8729, 0.3], ["Sm", 0.9565, 0.3782, 0.3741], ["Sm", 0.3729, 0.95, 0.9735], ["O", 0.9488, 0.568, 0.2949], ["O", 0.2851, 0.913, 0.5729], ["O", 0.6818, 0.0356, 0.8608], ["O", 0.718, 0.5471, 0.8752], ["Sm", 0.8835, 0.1305, 0.1784], ["O", 0.2466, 0.2076, 0.6832], ["O", 0.7722, 0.4234, 0.436], ["Sm", 0.1308, 0.9515, 0.2818], ["O", 0.4248, 0.5955, 0.1903], ["O", 0.4263, 0.3635, 0.8688], ["O", 0.2316, 0.8894, 0.1074], ["O", 0.6891, 0.7677, 0.4017], ["Sm", 0.0747, 0.9314, 0.9833], ["O", 0.9144, 0.8765, 0.5436], ["O", 0.2225, 0.6803, 0.6598], ["Sm", 0.5977, 0.6426, 0.559], ["O", 0.9776, 0.1064, 0.682], ["O", 0.5187, 0.8347, 0.0033], ["Sm", 0.8705, 0.7186, 0.4206], ["O", 0.1746, 0.6123, 0.1772], ["O", 0.6161, 0.3472, 0.0164], ["Sm", 0.4465, 0.4336, 0.064], ["O", 0.0624, 0.782, 0.3445], ["O", 0.6911, 0.508, 0.2133], ["O", 0.7889, 0.2074, 0.031], ["Sm", 0.8611, 0.8071, 0.7225], ["Ta", 0.9274, 0.0478, 0.5084], ["Sm", 0.1212, 0.7978, 0.5458], ["Sm", 0.627, 0.3808, 0.8197], ["O", 0.5114, 0.0214, 0.4934], ["O", 0.6906, 0.0435, 0.1971], ["O", 0.3316, 0.3954, 0.5084], ["O", 0.4153, 0.9934, 0.7783], ["O", 0.9342, 0.6503, 0.7866], ["Sm", 0.7352, 0.2704, 0.5639], ["O", 0.597, 0.8175, 0.6981], ["O", 0.9953, 0.398, 0.5904], ["O", 0.3019, 0.9831, 0.3485], ["Sm", 0.8408, 0.1303, 0.8596], ["Sm", 0.3156, 0.6982, 0.0639], ["O", 0.137, 0.4566, 0.3589], ["Ta", 0.1054, 0.6201, 0.3242], ["Sm", 0.1189, 0.6731, 0.8345], ["Sm", 0.5926, 0.6842, 0.2477], ["O", 0.4999, 0.3465, 0.2443], ["Sm", 0.0757, 0.3042, 0.7458], ["Sm", 0.105, 0.4515, 0.0695], ["O", 0.7539, 0.0563, 0.5584], ["Sm", 0.1617, 0.0286, 0.6925], ["O", 0.454, 0.5876, 0.9526], ["O", 0.5838, 0.2836, 0.4478], ["Sm", 0.702, 0.9158, 0.0333], ["Sm", 0.8021, 0.3921, 0.0864], ["O", 0.7615, 0.7947, 0.8896], ["O", 0.1313, 0.2945, 0.9366], ["O", 0.8906, 0.9954, 0.348], ["O", 0.8946, 0.0044, 0.0029], ["Sm", 0.4183, 0.2335, 0.5334], ["Sm", 0.5891, 0.6965, 0.864], ["O", 0.0759, 0.0734, 0.1513], ["Sm", 0.5963, 0.0072, 0.6928], ["O", 0.4726, 0.6251, 0.7137], ["Sm", 0.8501, 0.5114, 0.6834], ["O", 0.544, 0.5337, 0.3964], ["Sm", 0.3469, 0.4739, 0.3273], ["Sm", 0.3742, 0.1838, 0.8267], ["Ta", 0.6395, 0.4043, 0.3354], ["Sm", 0.684, 0.9602, 0.3714], ["Sm", 0.38, 0.7995, 0.6971], ["Sm", 0.2082, 0.1944, 0.0715], ["O", 0.0891, 0.0111, 0.4888], ["O", 0.9398, 0.4909, 0.9932], ["O", 0.0621, 0.8649, 0.7501], ["O", 0.6647, 0.4532, 0.6452], ["Sm", 0.8555, 0.6629, 0.9905], ["O", 0.908, 0.2007, 0.4555], ["O", 0.2223, 0.5637, 0.9559], ["Sm", 0.1674, 0.5101, 0.5608], ["O", 0.0241, 0.6314, 0.5081], ["O", 0.7898, 0.6677, 0.5975], ["O", 0.2899, 0.7887, 0.8818], ["O", 0.801, 0.2948, 0.7609], ["Sm", 0.3448, 0.5132, 0.803], ["O", 0.4067, 0.1451, 0.0266], ["O", 0.274, 0.3658, 0.1461], ["O", 0.0257, 0.7532, 0.9959], ["O", 0.1586, 0.4711, 0.7505], ["Ta", 0.4126, 0.9073, 0.4313], ["O", 0.4495, 0.7692, 0.5009], ["O", 0.7342, 0.7572, 0.1307], ["Sm", 0.5912, 0.1975, 0.1279], ["O", 0.2058, 0.0603, 0.8973], ["O", 0.531, 0.2103, 0.6882], ["O", 0.7295, 0.2845, 0.246], ["O", 0.9717, 0.3153, 0.181], ["O", 0.2425, 0.6433, 0.414]]}, "run_times": ["r²SCAN and HSE06 on the channel's crystal in our DFT code (4 atoms): 11 s on 16 vCPUs (Intel Xeon).", "melt, quench and vibrations of the glass with PET-MAD, 6 runs (99 atoms): 918 to 1,088 s each on 4 vCPUs (Intel Xeon).", "r²SCAN relaxation of the glass in our DFT code, 6 runs (99 atoms): 231 to 822 s each on 16 vCPUs (AMD EPYC, Intel Xeon).", "levels of the glass in our DFT code, once with HSE06 and twice with dielectric-dependent PBE0, 6 runs (99 atoms): 225 to 542 s each on 16 vCPUs (AMD EPYC, Intel Xeon).", "melt and quench of the insulator on the channel with PET-MAD, 10 runs (281 atoms): 718 to 1,325 s each on 16 vCPUs (AMD EPYC, Intel Xeon).", "r²SCAN relaxation of the stack in our DFT code, 10 runs (371 atoms): 453 to 1,570 s each on 16 vCPUs (AMD EPYC, Intel Xeon)."]}